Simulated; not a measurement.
{"series": "H2O* + Cl* → HCl* + OH* on Ru(0001)", "what_changes": "the layer that covers the face", "about": "These values are gathered from the members' own records, and the series may have further members that aren't given here. A pair of members is compared in the methods that have both. The methods disagree on it if two put it in opposite orders, each by more than any stated margin, and it's otherwise too close to tell if one is within that margin. Signs are counted likewise. A percentage is null where the mean size is within the margin. Agreement between methods doesn't show that they're right.", "quantities": [{"quantity": "the top above the reactants, in eV", "methods_and_checks": ["Plane-wave PAW DFT. rev-vdW-DF2 made the structures and vibrations, from starts that learned potentials proposed, and r²SCAN+rVV10, optB88-vdW and RPBE are single points on those structures. optB88-vdW is close kin to rev-vdW-DF2, so their agreement shows little. RPBE has no dispersion, so it binds large fragments too weakly, to the slab and to each other. A star marks what is adsorbed. Energies are electronic, with no zero-point energy unless they say so. PET-MAD ran with D3 dispersion. A covered cell keeps its whole layer, and no barrier to getting through that is counted. Against 15 barriers of small molecules on Ru, Rh, Ir and NiAl, derived from measurements (three are those of functionals that match molecular beams, one of them RPBE), the mean absolute error was 0.41 eV (46% of the mean size) in rev-vdW-DF2, 0.50 (55%) in r²SCAN+rVV10, 0.35 (39%) in optB88-vdW and 0.16 (18%) in RPBE. On average rev-vdW-DF2 put the 7 from the gas 0.56 eV (77%) too low, the 5 splittings on the surface 0.29 eV (31%) too low and the 3 recombinations 0.28 eV (22%) too high. In rev-vdW-DF2, 29 differences between them of over 0.2 eV (0.87 on average) were 58% off, and 86% had the right sign. So rev-vdW-DF2 missed our pass mark (0.2 eV and 25%, with differences under 50% off and 85% right in sign). RPBE met it. Trends between faces are barely tested. No measured case had a halogen, a precursor or a large ligand, or was on Mo or a silicide. That check is of clean faces. Among spectators only two values were checked, water's binding among O on Ru and CO's barrier to burning among O on Rh (with 0.44 of a layer, against the measured 0.5), and the mean absolute error was 0.18 eV (20% of the mean size) in rev-vdW-DF2, 0.33 (37%) in r²SCAN+rVV10, 0.18 (21%) in optB88-vdW and 0.27 (30%) in RPBE. These are too few for a pass."], "members": [{"member": "none", "note": "On the lowest proposed path DFT couldn't converge this step's saddle, so the barrier is only an estimate, which may be too high or too low.", "rev-vdW-DF2": 1.47, "r²SCAN+rVV10": 1.54, "optB88-vdW": 1.42, "RPBE": 1.52}, {"member": "Cl*, 6 in the cell, or 5.9 a nm²", "rev-vdW-DF2": 1.38, "r²SCAN+rVV10": 1.53, "optB88-vdW": 1.43, "RPBE": 1.29}], "agreement": {"margin": 0.05, "all methods but RPBE": {"on_each_member's_sign": {"agree": 2, "disagree": 0}, "on_each_pair's_order": {"agree": 0, "disagree": 0, "too_close_to_tell": 1}}, "all methods": {"on_each_member's_sign": {"agree": 2, "disagree": 0}, "on_each_pair's_order": {"agree": 0, "disagree": 0, "too_close_to_tell": 1}}, "r²SCAN+rVV10 against rev-vdW-DF2": {"on_each_member's_sign": {"agree": 2, "disagree": 0}, "on_each_pair's_order": {"agree": 0, "disagree": 0, "too_close_to_tell": 1}, "mean_difference": 0.11, "mean_absolute_difference_as_percent_of_the_mean_size": 7.7, "mean_absolute_difference_in_changes_between_members_as_percent_of_their_mean_size": 88.9}, "optB88-vdW against rev-vdW-DF2": {"on_each_member's_sign": {"agree": 2, "disagree": 0}, "on_each_pair's_order": {"agree": 0, "disagree": 0, "too_close_to_tell": 1}, "mean_difference": 0.0, "mean_absolute_difference_as_percent_of_the_mean_size": 3.5, "mean_absolute_difference_in_changes_between_members_as_percent_of_their_mean_size": 111.1}, "RPBE against rev-vdW-DF2": {"on_each_member's_sign": {"agree": 2, "disagree": 0}, "on_each_pair's_order": {"agree": 1, "disagree": 0}, "mean_difference": -0.02, "mean_absolute_difference_as_percent_of_the_mean_size": 4.9, "mean_absolute_difference_in_changes_between_members_as_percent_of_their_mean_size": 155.6}}}]}